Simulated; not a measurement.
{"material": "amorphous Zr₀.₇Mg₀.₃O₁.₇ on InGaAs₂", "family": "amorphous insulators on silicon, germanium and other cubic channels", "design": {"channel": "InGaAs2", "host": "Zr", "guest": "Mg", "share": 0.3, "nitrogen": 0}, "what": "band alignment of amorphous Zr₀.₇Mg₀.₃O₁.₇ and InGaAs₂(001), as the mean of 10 stacks", "method": "A stack is periodic, with two abrupt interfaces on InGaAs₂(001), and has no native oxide, interlayer, hydrogen or fixed charge. Both of the channel's faces end in Ga and In. The insulator has just enough extra anions to take the electrons of the faces' cut bonds. The channel is an unstrained, ordered cell of eight atoms, and not a random alloy. The insulator was melted and quenched between the faces by the learned potential PET-MAD, with every mass set to 25 u, under restraints that keep the channel whole, its back bonds free of anions, the anions apart and the film unpolarised. Then r²SCAN relaxed it for up to about eight steps at one k-point, with the channel's inner planes held, and lined up the two sides by the potentials at their atoms. The insulator's edges are medians over 6 cells of the glass alone, which PET-MAD quenched and r²SCAN relaxed. They are from PBE0 with 1/ε∞ of exact exchange, in one snapshot of PET-MAD's zero-point and 300 K vibrations. The channel's edges are HSE06's at r²SCAN's lattice, with the valence edge raised as spin–orbit coupling raises r²SCAN's. The code is our DFT code, but for the channel's lattice and spin–orbit shift and the glass's ε∞, which are VASP's. The optical permittivity is from r²SCAN in VASP.", "check_against_measurements": {"summary": "This method failed its check, against internal photoemission from one group on 12 channels and photoemission from seven groups on silicon. Between channels, a change in the insulator's conduction edge over the channel's valence edge was 0.68 eV off (root mean square), where 0.5 was allowed and predicting no change gives 0.70. A change of insulator was 0.69 eV off for electrons, against 0.64, and 0.87 for holes, against 0.92. Without silica, both were about twice as far off as predicting no change. Against internal photoemission, the conduction edges of insulators other than silica lay 0.5 eV too low on silicon, on average, and 0.5 eV too high on germanium. Barriers for holes were 0.7 eV too high on average, and Al₂O₃'s and HfO₂'s on silicon 0.9 to 2.3 eV too high. Nine of the alloy channels weren't compared, SiGe among them. The channel's gap, which the barrier for electrons subtracts, is unchecked, as are the density, the permittivity and the bonds.", "properties": {}}, "caveats": ["The potential feels no long-range field, and it sets where the ions near the interface end up, and so the interface's dipole. Melting eight pairs again in r²SCAN moved their mean barriers by up to 0.7 eV, and the standard errors leave that out.", "A stack has a gap if r²SCAN gives it over 0.3 eV at its one k-point. The others are averaged in, and the mean is unsound if they are the majority.", "By our own rule, a cell is partly crystallised if its cations' strongest Bragg peak is over half a perfect crystal's. Glassy ones have 0.15 to 0.4 of it, and some lie between.", "The hybrid's gaps of these glasses can miss those of real films by about 2 eV either way. Silica's is 9.9 eV against a measured 8.9 (Afanas'ev and Stesmans, 2000)."], "percent_of_stacks_with_a_gap": 100.0, "channel_gap_ev": 0.52, "values": {"electron_barrier_ev": 2.48, "hole_barrier_ev": 2.719, "insulator_gap_ev": 5.719, "density_g_cm3": 4.769, "optical_permittivity": 4.091}, "standard_errors_of_sampling": {"electron_barrier_ev": 0.073, "hole_barrier_ev": 0.053, "insulator_gap_ev": 0.06, "density_g_cm3": 0.06, "optical_permittivity": 0.055}, "standard_deviation_between_stacks_ev": 0.13, "with_the_glass_edges_from": {"r2scan": {"electron_barrier_ev": 1.987, "hole_barrier_ev": 1.816}, "hse06": {"electron_barrier_ev": 2.332, "hole_barrier_ev": 2.555}, "dielectric_dependent_pbe0_at_rest": {"electron_barrier_ev": 2.599, "hole_barrier_ev": 2.933}}, "partly_crystallised_but_counted_with_the_rest": {"stacks": "0 of 10", "cells_of_the_glass": "0 of 6"}, "definitions": "The barrier for holes is the channel's valence edge less the insulator's, and that for electrons is the insulator's conduction edge less the channel's. By our own rule, the glass's valence edge passes over one filled level for every 20 anions, which in oxides usually puts it 0.2 to 0.7 eV under the highest, and with nitrogen can put it further. Its conduction edge passes over up to as many empty levels that are spread over fewer than ten atoms.", "run_times": ["r²SCAN and HSE06 on the channel's crystal in our DFT code (8 atoms): 279 s on 16 vCPUs (AMD EPYC).", "melt, quench and vibrations of the glass with PET-MAD, 6 runs (108 atoms): 1,157 to 1,258 s each on 4 vCPUs (Intel Xeon).", "r²SCAN relaxation of the glass in our DFT code, 6 runs (108 atoms): 94 to 515 s each on 16 vCPUs (AMD EPYC, Intel Xeon).", "levels of the glass in our DFT code, once with HSE06 and twice with dielectric-dependent PBE0, 6 runs (108 atoms): 250 to 481 s each on 16 vCPUs (AMD EPYC).", "melt and quench of the insulator on the channel with PET-MAD, 10 runs (243 atoms): 586 to 1,120 s each on 16 vCPUs (Intel Xeon).", "r²SCAN relaxation of the stack in our DFT code, 10 runs (243 atoms): 229 to 443 s each on 16 vCPUs (AMD EPYC, Intel Xeon)."]}